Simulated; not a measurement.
{"formula": "BaTi8O16", "space_group": "P-1", "property": "refractive index and optical absorption", "method": {"name": "r²SCAN+U by independent particles, moved to HSE06's gap, without excitons, local fields, phonons or spin–orbit coupling", "program": "dft", "known_error": "We have no test on magnets, and in our tests on 54 other crystals with direct gaps over 1.2 eV, it missed the refractive index measured below the gap by 3% on average."}, "notes": ["HSE06 can hold up moments and open a false gap in a compound that is really a metal, as many with one d electron or a mixed valence are.", "The onsets share the error of HSE06's gap. In our tests on seven magnetic oxides of Ti or V, HSE06's gap was 0.9 to 2.2 eV wider than the measured one.", "The remaining notes are on the crystal's structure and ground state.", "r²SCAN+U can choose the wrong magnetic order, or give one to a crystal that really has none.", "A U can give moments to a compound with one d electron that really has none, as it does the metal SrVO₃, and VO₂, whose ions really pair."], "caution": "Some of these results are doubtful; see the notes after them.", "values": {"refractive_index_at_long_wavelengths": 2.37, "electronic_permittivity": 5.62, "refractive_index_at_589_nm": 1.88, "refractive_index_at_589_nm_by_polarisation": {"at 15° from a": 1.84, "at 25° from c": 2.06, "at 5° from b": 2.2}, "birefringence_at_long_wavelengths": 0.416, "birefringence_at_589_nm": 0.357, "abbe_number": null, "onset_of_direct_absorption_at_1_per_μm_eV": 1.29, "onset_above_band_gap_eV": 0.04, "onset_of_direct_absorption_at_10_per_μm_eV": 1.89, "direct_absorption_at_589_nm_per_μm": 16, "efficiency_of_an_ideal_solar_cell_0.5_μm_thick_by_direct_absorption_percent": 29.2}, "structure": {"cell": {"a": 5.961, "b": 7.241, "c": 7.427, "alpha": 89.74, "beta": 78.45, "gamma": 78.26}, "sites": [["Ba", "1a", 0, 0, 0], ["Ti", "2i", 0.0716, 0.5082, 0.1797], ["Ti", "2i", 0.17, 0.808, 0.5109], ["Ti", "2i", 0.3415, 0.1812, 0.4618], ["Ti", "2i", 0.4178, 0.4886, 0.8203], ["O", "2i", 0.0258, 0.2996, 0.6168], ["O", "2i", 0.1482, 0.0382, 0.3587], ["O", "2i", 0.1517, 0.6478, 0.7161], ["O", "2i", 0.1612, 0.3508, 0.9505], ["O", "2i", 0.3135, 0.6408, 0.0531], ["O", "2i", 0.3288, 0.3662, 0.2882], ["O", "2i", 0.3478, 0.9585, 0.6391], ["O", "2i", 0.4812, 0.6964, 0.3904]], "relaxed_in": "r²SCAN+U (U = 1.4 eV on Ti)", "starting_structure": "a calculated one from the Alexandria database"}, "ground_state": {"method": "r²SCAN+U", "program": "dft", "energy_above_hull_meV_per_atom": 3, "magnetic_order": "antiferromagnetic"}, "notes_on_the_results": {"notes": ["Every transition is moved up by 0.65 eV, which makes the least direct gap 1.29 eV, as in HSE06. The band gap in HSE06 is 1.25 eV, and without phonons nothing is absorbed between the two.", "The transition across r²SCAN+U's least direct gap is forbidden or nearly so: its Kane energy 2|p|²/m is under 0.01 eV. No transition at that point up to 3.0 eV higher has a mean Kane energy of 1 eV.", "Some polarisation reaches 1 per μm at 1.29 eV, and at 1.38 eV all of them do, a spread of 0.10 eV. The first polarisation lies at 41° from a and the last at 27° from b, 85° apart.", "Up to 8 eV, the mean ε₂, smoothed, has peaks of 3.1 at 2.0 eV and 6.8 at 5.2 eV.", "Light of 589 nm lies above the direct gap, so the index there is the real part of a complex one, which we haven't tested and which can change fast with the wavelength. The mean index doesn't rise from 656 nm to 486, where it is 2.53 and 2.01, so it has no Abbe number.", "Sunlight (AM1.5G) offers 37.5 mA/cm² above the band gap of 1.25 eV, of which a film 500 nm thick on a mirror, with no reflection at its front, absorbs 33.2. With only the radiative loss of a perfect absorber with that gap, a film's efficiency would be 29.2%. That is as uncertain as the absorption near the edge.", "The shift exceeds the gap that it corrects, so the strength of the absorption near the edge is uncertain. Where that absorption is strong, the index is uncertain too, even at long wavelengths. In a magnet one shift for all transitions is crude, and those within an ion's own shell, which colour many such crystals, are missing."]}, "run_times": {"this_property": ["HSE06 single point with band energies (50 atoms, 18 k-points, bands at 3 k-points, spin-polarised): 2.4 min on 32 vCPUs (AMD EPYC).", "r²SCAN+U single point with independent-particle optics, 2 runs (50 atoms, 72 k-points, spin-polarised): 2.7 min (1 k-point for the optics, 152 empty bands) and 2.7 h (227 empty bands) on 16 vCPUs (AMD EPYC).", "Together these used 45 vCPU-hours."]}}